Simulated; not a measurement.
{"formula": "YbTe3O8", "space_group": "P-1", "property": "orbital make-up of the electronic states", "method": {"name": "r²SCAN, with Löwdin's projections of the states", "program": "our DFT code", "known_error": "In our tests on 61 crystals, our DFT code and VASP agreed within 0.05 eV on a centre and 1 point on a share nine times in ten, but another choice of orbitals often changes a share by 10 to 60% of itself, and typically moves a centre by 0.1 eV, or by 0.3 for an early metal's d and 0.7 for a metal's p."}, "notes": ["Our DFT code projects the states on free atoms' orbitals, made orthogonal by Löwdin's method, and our own script averages over energy, so counts and shares are approximate.", "A shell's centre is the mean energy of the middle 80% of its filled states, over all its element's atoms, and its marks are the means around their 10% and 90% points. Its count includes its share of the bonds, so a formally empty shell has one too.", "What a shell has below the lowest energy that is counted, as in the 2s bands of N, O and F, is left out, so its count can be short.", "Energies are from the Fermi level, and states are counted down to −12 eV, or −17 for Te 5s. A shell may have gaps between its marks, so its centre is a mean and needn't be a level. Weight in a distant band can pull a mark far out, and the centre too.", "Densities of states are of both spins, and are converged to about 5%, except beside narrow peaks and in dips. Those at the Fermi level are averaged over about 0.1 eV, so beside a steep edge they take in its tail.", "The rest of the states lies in shells that aren't named, such as most elements' outer s, or in no orbital, as between the atoms. Most metals' empty p shells aren't projected on, so their neighbours' counts and shares take in part of that weight.", "The d shell of Yb is wide enough to take in part of the neighbours' states, so its weight in the filled states and at the Fermi level can be too high.", "These states are calculated without spin–orbit coupling, which would split Te 5p and Yb 4f.", "The remaining notes are on the crystal's structure and ground state.", "r²SCAN binds trivalent Yb too weakly, by about 0.6 eV for each Yb atom beyond its usual error, and divalent YbCl₂ by 0.4, in our tests against measurement. It also puts Yb's filled 4f levels too high, which narrows the gap of a compound of divalent Yb or closes it.", "r²SCAN can give a metal moments that are too large, or that the real one lacks, and can choose the wrong order."], "caution": "The crystal's structure or ground state is in some doubt; see the notes after the results.", "structure": {"cell": {"a": 5.591, "b": 6.842, "c": 9.728, "alpha": 73.58, "beta": 74.62, "gamma": 66.65}, "sites": [["Yb", "2i", 0.4405, 0.2435, 0.7536], ["Te", "1a", 0, 0, 0], ["Te", "1g", 0, 0.5, 0.5], ["Te", "2i", 0.1438, 0.9115, 0.6404], ["Te", "2i", 0.3054, 0.4298, 0.1455], ["O", "2i", 0.0114, 0.698, 0.0921], ["O", "2i", 0.1332, 0.5951, 0.6374], ["O", "2i", 0.1341, 0.0062, 0.1632], ["O", "2i", 0.2075, 0.9464, 0.4129], ["O", "2i", 0.2193, 0.1909, 0.5942], ["O", "2i", 0.3102, 0.5189, 0.328], ["O", "2i", 0.3442, 0.9279, 0.8895], ["O", "2i", 0.4134, 0.453, 0.9138]], "relaxed_in": "r²SCAN", "starting_structure": "a guess, made by putting other elements into another crystal's structure, and relaxing or resizing it with learned potentials"}, "values": {"filled_shells": {"Yb 5d": {"electrons_per_atom": 0.9, "centre_eV": -5.55, "lower_mark_eV": -8.3, "upper_mark_eV": -3.7}, "Yb 4f": {"electrons_per_atom": 13.4, "centre_eV": -1.21, "lower_mark_eV": -1.7, "upper_mark_eV": -0.7}, "Te 5s": {"electrons_per_atom": 1.3, "centre_eV": -10.84, "lower_mark_eV": -13.8, "upper_mark_eV": -2.7}, "Te 5p": {"electrons_per_atom": 1.7, "centre_eV": -7.13, "lower_mark_eV": -9.0, "upper_mark_eV": -3.6}, "O 2p": {"electrons_per_atom": 4.8, "centre_eV": -5.15, "lower_mark_eV": -8.2, "upper_mark_eV": -3.3}}, "states_at_the_fermi_level_per_eV_per_atom": 0.46, "mean_states_per_eV_per_atom_in_ranges_from_the_fermi_level": {"−1.5 to 0 eV": 0.72, "−0.3 to 0 eV": 0.19, "0 to 0.3 eV": 0.24, "0 to 1.5 eV": 0.11}, "shares_at_the_fermi_level_percent": {"Yb 4f": 84, "O 2p": 9, "Te 5s": 4, "Te 5p": 1, "the rest": 1}, "states_at_the_fermi_level_per_eV_per_atom_of_its_element": {"Yb 5d": 0.024, "Yb 4f": 4.59, "Te 5s": 0.072, "Te 5p": 0.025, "O 2p": 0.063}}, "ground_state": {"method": "r²SCAN", "program": "our DFT code", "energy_above_hull_meV_per_atom": 47, "magnetic_order": "antiferromagnetic", "kind_of_order_is_decided_in_this_method": false}, "notes_on_the_results": {"notes": ["Within 1.5 eV of the Fermi level the density of states, per eV and atom and averaged over about 0.1 eV, is highest (3.01) at −1.35 eV. It stays above half of that from −1.43 to −1.23 eV. Unaveraged, it is under 0.002, as in a gap or a very light band, from about −1.18 to −0.88 eV.", "The remaining notes are on the crystal's structure and ground state.", "The crystal's relaxation began in space group C2/c with 24 atoms in the primitive cell, and didn't keep that symmetry.", "The magnetic order is undecided, since the lowest states are too close to rank with confidence.", "With an open 4f shell on Yb, the crystal may really have a gap: in our tests r²SCAN left none in NaYbS₂, to which HSE06 gave 2.2 eV."]}, "run_times": {"this_property": ["Our DFT code, r²SCAN single point with density of states (48 atoms, 96 k-points, 490-point k-mesh for the density of states, spin-polarised): 18 min on 16 vCPUs (Intel Xeon)."]}}